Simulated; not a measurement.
{"formula": "LaCuAgZn3", "space_group": "P-6m2", "property": "relaxed structure and formation energy", "method": {"name": "r²SCAN", "program": "dft", "known_error": "On alloys and other crystals with few anions or none in our tests, it missed measured formation enthalpies by 0.05 eV per atom and volumes by 1.5% on average. Its competing phases and elements may have used any of our builds. Put on one zero, their energies agreed within 0.13 meV per atom in nine of ten, but about one magnetic run in fifty ended in another state."}, "notes": ["A learned potential took the relaxation's first steps, and DFT finished it. No distortion of lower symmetry was looked for, except any that an order of spins or orbitals brings, so the crystal may be unstable against one.", "The hull is built from a list of measured and predicted phases of these elements, in the same method. Most of those were relaxed by a learned potential and then loosely by DFT, which in a few left the potential's cell as it was.", "In our tests the cohesive energies of 22 transition metals missed by 0.4 eV per atom on average, and a compound carries its elements' errors in proportion.", "The states at the Fermi level are averaged over about 0.1 eV.", "The formation energy is relative to double hcp La, fcc Cu, fcc Ag and hcp Zn.", "Our list of phases has no other structure of this formula, so none was compared."], "structure": {"cell": {"a": 5.376, "c": 4.329}, "sites": [["La", "1a", 0, 0, 0], ["Cu", "1c", "1/3", "2/3", 0], ["Ag", "1e", "2/3", "1/3", 0], ["Zn", "3k", 0.4945, 0.5055, 0.5]], "relaxed_in": "r²SCAN", "before_relaxation": {"source": "a calculated one from the Open Quantum Materials Database", "space_group": "P-6m2", "cell": {"a": 5.395, "c": 4.372}, "sites": [["La", "1a", 0, 0, 0], ["Cu", "1c", "1/3", "2/3", 0], ["Ag", "1e", "2/3", "1/3", 0], ["Zn", "3k", 0.4951, 0.5049, 0.5]]}}, "values": {"formation_energy_eV_per_atom": -0.292, "energy_above_hull_meV_per_atom": 16, "cohesive_energy_eV_per_atom": 2.81, "band_gap_eV": 0.0, "states_at_fermi_level_per_eV_per_atom": 0.49, "unenhanced_sommerfeld_coefficient_mJ_per_K2_per_mol_of_atoms": 1.15, "density_g_per_cm3": 7.76, "volume_Å3_per_atom": 18.06, "magnetic_order": "none", "dimensions_of_bonding": 3, "is_polar": false, "nearest_neighbours_Å": {"Zn–Zn": 2.6, "Cu–Zn": 2.63, "Ag–Zn": 2.69, "La–Cu": 3.1}, "neighbours": {"La": "3 Cu at 3.10 Å, 3 Ag at 3.10 Å and 12 Zn at 3.45 Å", "Cu": "6 Zn at 2.63 Å, 3 La at 3.10 Å and 3 Ag at 3.10 Å", "Ag": "6 Zn at 2.69 Å, 3 La at 3.10 Å and 3 Cu at 3.10 Å", "Zn": "4 Zn (2 at 2.60 and 2 at 2.78 Å), 2 Cu at 2.63 Å, 2 Ag at 2.69 Å and 4 La at 3.45 Å [icosahedron]"}, "lowest_mixture_of_other_formulas": [{"formula": "LaCuZn4", "space_group": "P-6m2", "share_of_atoms": 0.451, "formation_energy_eV_per_atom": -0.334, "structure_is_by_analogy": true}, {"formula": "La14Ag51", "space_group": "P-6", "share_of_atoms": 0.212, "formation_energy_eV_per_atom": -0.253, "structure_is_from": "the Materials Project"}, {"formula": "LaCu2Zn3", "space_group": "P6/mmm", "share_of_atoms": 0.212, "formation_energy_eV_per_atom": -0.313, "structure_is_by_analogy": true}, {"formula": "LaCu2Zn9", "space_group": "I4_1/amd", "share_of_atoms": 0.124, "formation_energy_eV_per_atom": -0.292, "structure_is_from": "Alexandria"}], "energy_above_that_mixture_meV_per_atom": 16}, "notes_on_the_results": {"notes": ["No lower state came from starting with parallel or opposed spins."]}, "run_times": {"relaxation_and_ground_state": ["The learned potential PET-MAD, first guess at the structure, which DFT may not use (6 atoms): 12 s on 4 vCPUs (AMD EPYC).", "r²SCAN single point, 8 runs: from 8 s (6 atoms, 392 k-points, light settings) to 29 s (12 atoms, 196 k-points, spin-polarised, light settings) on 4 vCPUs (AMD EPYC), summing to 1.9 min.", "r²SCAN single point, 2 runs (12 atoms, 192 k-points, spin-polarised, light settings): 13 to 19 s each on 16 vCPUs (AMD EPYC).", "r²SCAN relaxation (6 atoms, 441 k-points, 5 steps): 18 s on 4 vCPUs (AMD EPYC).", "r²SCAN relaxation (6 atoms, 972 k-points, 4 steps): 10 s on 16 vCPUs (AMD EPYC).", "r²SCAN single point with band energies (6 atoms, 576 k-points, bands at 166 k-points): 16 s on 4 vCPUs (AMD EPYC).", "Together these used 22 vCPU-minutes."]}}